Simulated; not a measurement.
{"subject": "Diffusion of one Cu adatom on graphene under 3% of biaxial tension", "series": ["Adatoms on graphene under 3% of biaxial tension, in which the adatom changes", "Cu adatoms on graphene, under strain, in which the biaxial strain changes"], "substrate": "The cell has C₅₀ and one adatom, in 12.64 × 12.64 Å at 60°, and is 15.5 Å high. The sheet is free-standing, with no atom held, and its unstrained r²SCAN+rVV10 lattice constant is 2.455 Å. The clean slab was relaxed in each semilocal method, also from one random shake, which found nothing lower by over 0.02 eV.", "method": {"r²SCAN+rVV10": "Plane-wave PAW in the DFT code, with a cutoff of 450 eV (the middle of a smooth one), 4 × 4 k-points centred on Γ, Gaussian smearing of 0.05 eV extrapolated to zero, and a dipole correction. Spin is collinear, with a free moment. Each site and saddle is converged to 0.03 eV/Å on DFT's own forces, and each saddle's DFT curvature along its path is negative or nearly zero, unless a doubt says otherwise. Forces had an SCF tolerance of 1e-6 eV an atom, which is looser than the default. Each energy had the default, and the program's search for lower electronic states.", "rev-vdW-DF2": "Converged in the same way at its own lattice constant (+0.4%), with a cutoff of 420 eV. Its points began at r²SCAN+rVV10's, and it had no search of its own for other sites or paths.", "PBEsol": "Converged in the same way at its own lattice constant (+0.2%), with a cutoff of 420 eV. Its points began at r²SCAN+rVV10's, and it had no search of its own for other sites or paths.", "search": "The learned potential PET-MAD-S v1.6.0 and then PET-OMAD-S v1.0.0, corrected to this case's 11 r²SCAN+rVV10 points, proposed the structures. From 4 unlike places it found 1 site and traced 1 path between sites. Exchange with the surface's atoms isn't covered. Every energy here is DFT's, but which sites a saddle joins, and the stability of each point in other directions, rest on that corrected potential.", "left_out": "The energies have no zero-point or thermal part, and no spin–orbit coupling. The cell is neutral, and the surface has no defects but those named."}, "known_errors": ["Against 87 measured barriers on flat faces, mostly of metals, r²SCAN+rVV10's median error is 26% (0.08 eV), more often too high than too low, which misses our mark of 20%. Between cases that share an adatom or a substrate and differ by over 0.1 eV, it has the right order in 169 of 186 pairs, with a mean error of 47% of the mean difference. The measurements have errors too, and those of different laboratories sometimes differ severalfold. Only 9 of them aren't on metals (Ge(001), Si(001), TiO2(110), graphene), and there the median error is 31% (0.09 eV), or 26% in PBEsol.", "Against 26 measured adsorption energies of metal atoms, nearly all on metals, r²SCAN+rVV10's median error is 26% (0.53 eV; always guessing the measured median gives 15%), and it binds too strongly in 21. That misses our mark of 10%.", "A harder search from other starts, begun on another potential, was made for 10 random cases of this sort. It changed 1 of 8 barriers by over 0.03 eV (+0.03 eV), and 1 more had a value in only one of the searches. Rearranged structures are only met by chance, and it met one over 0.1 eV below the usual search's lowest in none of those cases. In one its lowest site was 0.4 eV (15%) higher.", "In 5 random cases on sheets, a wider cell changed barriers by a mean of 0.01 eV (2% of their mean size) and at most 0.02 eV, and adsorption energies by a mean of 0.03 eV (1% of their mean size) and at most 0.08 eV. In 1 case the larger cell gave no barrier."], "meanings": "An adsorption energy is from the clean slab and the free atom, and is negative where the atom binds. A barrier for hopping is the highest saddle on the lowest route that was found from the adatom's lowest site to a copy of it, less that site's energy. A structure counts as rearranged, and not as a site, if an atom of the slab has left its place, or if the adatom lies over 2 Å below where it would touch the slab from above (by covalent radii).", "energies_eV": {"barrier for hopping, in the easiest direction": {"r²SCAN+rVV10": 0.011, "rev-vdW-DF2": 0.003, "PBEsol": 0.029}, "adsorption energy": {"r²SCAN+rVV10": -0.728, "rev-vdW-DF2": -0.508, "PBEsol": -0.695}}, "agreement_between_methods": ["The barrier for hopping spans 0.026 eV among these 3 methods, or 181% of their mean size.", "The adsorption energy spans 0.220 eV among these 3 methods, or 34% of their mean size.", "They agree on the sign of each energy that more than one of them gives."], "rates_per_second": {"about": "At 25, 100, 250 and 400 °C, for crossing one copy of that saddle from the site that its barrier counts from, by transition-state theory with no tunnelling or recrossing. Every method takes r²SCAN+rVV10's prefactors, which treat the adatom alone, on a held slab, as a quantum harmonic oscillator. The prefactors haven't been checked against measurements, and an error of 0.1 eV in a barrier changes a rate 49-fold at 25 °C and 5.6-fold at 400 °C.", "hopping, in the easiest direction": {"prefactor": "1.9e12, 1.9e12, 1.9e12, 1.9e12 (from vibrations of 1.1, 1.2 and 4.7 THz at the site, and 0.7 and 4.7 THz across the saddle)", "note": "The barrier is under 3 kT from 25 °C in r²SCAN+rVV10, rev-vdW-DF2 and PBEsol. The motion is then no longer by separate hops, and the rate is only a scale.", "r²SCAN+rVV10": "1.3e12, 1.4e12, 1.5e12, 1.6e12", "rev-vdW-DF2": "1.7e12, 1.8e12, 1.8e12, 1.8e12", "PBEsol": "6.3e11, 7.9e11, 1.0e12, 1.2e12", "fastest_over_slowest": "2.8, 2.2, 1.8, 1.6"}}, "routes_in_r²SCAN+rVV10": {"barrier for hopping, in the easiest direction": "Routes of this height span the whole plane. On the corrected potential one of them has 2 moves, of 1.3 and 1.3 Å, and advances by (-1.3, -2.2) Å."}, "sites_and_saddles_in_r²SCAN+rVV10": {"lowest site": {"place": "a bond's middle", "nearest_neighbours_A": "1 C at 2.11, 1 C at 2.12", "height_over_the_clean_slab's_outermost_atom_A": 2.03, "most_displaced_atom_of_the_slab": "C, by 0.05 Å", "adatom's_Bader_charge_e": 0.19, "adatom's_Hirshfeld_moment_muB": 0.69, "cell's_moment_muB": 0.93, "change_in_the_work_function_eV": -0.15, "atoms_around_the_adatom_A": "Cu 0.00 0.00 0.00; C 0.00 0.73 -1.98; C 0.00 -0.75 -1.98; C -1.27 1.46 -2.03; C 1.28 1.46 -2.03; C -1.27 -1.48 -2.03; C 1.28 -1.48 -2.03; C -2.53 0.72 -2.03; C -2.53 -0.74 -2.03; C 2.54 0.72 -2.03; C 2.54 -0.74 -2.03; C -1.26 2.92 -2.03; C 1.27 2.92 -2.03; C -1.26 -2.93 -2.03; C 1.27 -2.93 -2.03; C 0.00 3.64 -2.03; C 0.00 -3.66 -2.03"}, "saddle of the hop": {"energy_over_the_lowest_site_eV": 0.011, "place": "the site above C", "nearest_neighbours_A": "1 C at 2.02", "height_over_the_clean_slab's_outermost_atom_A": 2.09, "most_displaced_atom_of_the_slab": "C, by 0.07 Å", "adatom's_Bader_charge_e": 0.17, "adatom's_Hirshfeld_moment_muB": 0.7, "cell's_moment_muB": 0.99, "change_in_the_work_function_eV": -0.12, "adatom's_rough_share_of_the_motion_along_the_path": 0.98, "atoms_around_the_adatom_A": "Cu 0.00 0.00 0.00; C 0.01 -0.09 -2.02; C -1.27 0.65 -2.07; C 1.29 0.65 -2.07; C 0.01 -1.57 -2.07; C -1.26 2.11 -2.09; C 1.28 2.11 -2.09; C -2.53 -0.09 -2.09; C 2.55 -0.09 -2.08; C -1.26 -2.29 -2.09; C 1.28 -2.29 -2.09; C 0.01 2.83 -2.09; C -2.52 -1.55 -2.09; C 2.54 -1.55 -2.09"}}, "clean_surface": {"work_function_eV": {"r²SCAN+rVV10": 4.52, "rev-vdW-DF2": 4.64, "PBEsol": 4.55}}, "free_atom": {"moment_muB": {"r²SCAN+rVV10": 1.0, "rev-vdW-DF2": 1.0, "PBEsol": 1.0}}, "run_times": ["r²SCAN+rVV10 scan of a sheet's lattice constant in the DFT code (2 atoms): 6 s on 8 vCPUs (AMD EPYC).", "r²SCAN+rVV10 relaxation of a clean slab (50 atoms): 73 s on 16 vCPUs (AMD EPYC).", "search for sites and paths on the learned potential PET-MAD-S v1.6.0 (51 atoms): 82 s on 8 vCPUs (AMD EPYC).", "r²SCAN+rVV10 single points that steer the search in the DFT code, 3 runs (51 atoms): 54 to 103 s each on 16 vCPUs (AMD EPYC, Intel Xeon, Intel Xeon 6975P-C).", "search for sites and paths on the learned potential PET-OMAD-S v1.0.0, corrected to the DFT points so far, 3 runs (51 atoms): 53 to 71 s each on 8 vCPUs (AMD EPYC).", "r²SCAN+rVV10 points that settle a minimum, and its search for lower states, in the DFT code, 2 runs (51 atoms): 129 to 168 s each on 16 vCPUs (AMD EPYC).", "r²SCAN+rVV10 points that settle a saddle, and its search for lower states, in the DFT code (51 atoms): 240 s on 16 vCPUs (AMD EPYC).", "r²SCAN+rVV10 single point of a clean slab, with the search for lower states, in the DFT code (50 atoms): 73 s on 16 vCPUs (AMD EPYC).", "r²SCAN+rVV10 states of a free atom in the DFT code (1 atoms): 31 s on 8 vCPUs (AMD EPYC).", "r²SCAN+rVV10 single points for the adatom's vibrations in the DFT code, 2 runs (51 atoms): 192 to 491 s each on 16 vCPUs (AMD EPYC, Intel Xeon).", "rev-vdW-DF2 scan of a sheet's lattice constant in the DFT code (2 atoms): 8 s on 8 vCPUs (AMD EPYC).", "rev-vdW-DF2 relaxation of a clean slab, 2 runs (50 atoms): 15 to 182 s each on 16 vCPUs (AMD EPYC).", "rev-vdW-DF2 single point of a clean slab, with the search for lower states, in the DFT code (50 atoms): 50 s on 16 vCPUs (AMD EPYC).", "rev-vdW-DF2 states of a free atom in the DFT code (1 atoms): 23 s on 8 vCPUs (AMD EPYC).", "rev-vdW-DF2 points that settle a minimum, and its search for lower states, in the DFT code (51 atoms): 74 s on 16 vCPUs (AMD EPYC).", "rev-vdW-DF2 points that settle a saddle, and its search for lower states, in the DFT code (51 atoms): 105 s on 16 vCPUs (AMD EPYC).", "PBEsol scan of a sheet's lattice constant in the DFT code (2 atoms): 5 s on 8 vCPUs (AMD EPYC).", "PBEsol relaxation of a clean slab, 2 runs (50 atoms): 15 to 53 s each on 16 vCPUs (AMD EPYC, Intel Xeon).", "PBEsol single point of a clean slab, with the search for lower states, in the DFT code (50 atoms): 50 s on 16 vCPUs (Intel Xeon).", "PBEsol states of a free atom in the DFT code (1 atoms): 11 s on 8 vCPUs (AMD EPYC).", "PBEsol points that settle a minimum, and its search for lower states, in the DFT code (51 atoms): 219 s on 16 vCPUs (Intel Xeon).", "PBEsol points that settle a saddle, and its search for lower states, in the DFT code (51 atoms): 141 s on 16 vCPUs (Intel Xeon 6975P-C)."]}